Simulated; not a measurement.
{"formula": "LiPb2GaCl6", "space_group": "R3", "property": "relaxed structure and formation energy", "method": {"name": "r²SCAN+rVV10", "program": "dft"}, "notes": ["A learned potential took the relaxation's first steps, and DFT finished it. No distortion of lower symmetry was looked for, except any that an order of spins or orbitals brings, so the crystal may be unstable against one.", "The values with spin–orbit coupling rest on a further run, with no atom moved. All the others leave it out. In our tests on four compounds of Pb, formation energies lay 0.12 eV per atom below measured enthalpies on average without the coupling, and 0.03 below with it.", "The hull is built from a list of measured and predicted phases of these elements, in the same method. Most of those were relaxed by a learned potential and then loosely by DFT, which in a few left the potential's cell as it was.", "Without spin–orbit coupling, which lowers free atoms of Tl, Pb, Bi and Po, the cohesive energy is too high.", "A label such as Pb1 counts that element's sites, in the structure's order.", "The formation energy is relative to bcc Li, fcc Pb, α-Ga and Cl₂ molecules.", "Our list of phases has no other structure of this formula, so none was compared.", "Without spin–orbit coupling, the gap in r²SCAN+rVV10 of a halide of Tl or Pb is typically about 10% too narrow.", "With spin–orbit coupling a gap in r²SCAN+rVV10 is usually too narrow, so it needn't be nearer the real one than the gap without."], "structure": {"cell": {"a": 7.092, "c": 19.123}, "sites": [["Li", "3a", 0, 0, 0], ["Pb", "3a", 0, 0, 0.1989], ["Pb", "3a", 0, 0, 0.6886], ["Ga", "3a", 0, 0, 0.4912], ["Cl", "9b", 0.0065, 0.7156, 0.0906], ["Cl", "9b", 0.0398, 0.3478, 0.5995]], "relaxed_in": "r²SCAN+rVV10", "before_relaxation": {"source": "a calculated one from the Alexandria database", "space_group": "R3", "cell": {"a": 7.215, "c": 19.527}, "sites": [["Li", "3a", 0, 0, 0], ["Pb", "3a", 0, 0, 0.1976], ["Pb", "3a", 0, 0, 0.6894], ["Ga", "3a", 0, 0, 0.4913], ["Cl", "9b", 0.0004, 0.7143, 0.0919], ["Cl", "9b", 0.0334, 0.34, 0.6006]]}}, "values": {"formation_energy_eV_per_atom": -1.381, "energy_above_hull_meV_per_atom": 118, "cohesive_energy_eV_per_atom": 3.25, "band_gap_eV": 3.2, "gap_is_direct": false, "least_direct_gap_eV": 3.36, "density_g_per_cm3": 4.21, "volume_Å3_per_atom": 27.76, "magnetic_order": "none", "formation_energy_with_spin_orbit_eV_per_atom": -1.317, "band_gap_with_spin_orbit_eV": 2.32, "least_direct_gap_with_spin_orbit_eV": 2.55, "dimensions_of_bonding": 3, "is_polar": true, "nearest_neighbours_Å": {"Li–Cl": 2.53, "Ga–Cl": 2.82, "Pb–Cl": 2.89}, "neighbours": {"Li": "6 Cl (3 at 2.53 and 3 at 2.68 Å) [LiCl₆ octahedron, angles 83 to 96°]", "Pb1": "6 Cl (3 at 2.90 and 3 at 2.91 Å) [PbCl₆ octahedron, angles 75 to 102°]", "Pb2": "6 Cl at 2.89 Å [PbCl₆ octahedron, angles 78 to 101°]", "Ga": "6 Cl (3 at 2.82 and 3 at 3.12 Å)", "Cl1": "1 Li at 2.68 Å, 1 Ga at 2.82 Å and 2 Pb at 2.89 and 2.91 Å", "Cl2": "1 Li at 2.53 Å, 2 Pb at 2.89 and 2.90 Å and 1 Ga at 3.12 Å"}, "shortest_distances_of_other_pairs_Å": {"Pb–Ga": 3.78, "Li–Pb": 3.8}, "lowest_mixture_of_other_formulas": [{"formula": "PbCl2", "space_group": "Pnma", "share_of_atoms": 0.6, "formation_energy_eV_per_atom": -1.464, "structure_is_from": "the Materials Project"}, {"formula": "LiGaCl3", "space_group": "Pnma", "share_of_atoms": 0.25, "formation_energy_eV_per_atom": -1.632, "structure_is_from": "the Materials Project"}, {"formula": "LiCl", "space_group": "Fm-3m", "share_of_atoms": 0.1, "formation_energy_eV_per_atom": -2.126, "structure_is_from": "the Materials Project"}, {"formula": "Ga", "share_of_atoms": 0.05}], "energy_above_that_mixture_meV_per_atom": 118}, "notes_on_the_results": {"notes": ["Through its 6 Cl, Li shares a face with 1 Pb, edges with 3 Pb, and corners with 3 Pb and 6 Ga. Through its 6 Cl, Pb1 shares a face with 1 Li, edges with 3 Ga, and corners with 3 Li and 6 Pb (Pb–Cl–Pb 122 to 133°). Through its 6 Cl, Pb2 shares a face with 1 Ga, edges with 3 Li, and corners with 6 Pb (Pb–Cl–Pb 122 to 133°) and 3 Ga. Through its 6 Cl, Ga shares a face with 1 Pb, edges with 3 Pb, and corners with 6 Li and 3 Pb.", "No moments survive from a start with parallel spins.", "The band gap is indirect, from the zone-boundary point k = (0, 0, 1.5) to Γ. The least direct gap lies at a point near k = (0.52, −0.45, 1.03). Here k is in the reciprocal axes of the conventional cell."], "on_the_method": {"known_error": "On compounds with a large volume per atom in our tests, it missed measured formation enthalpies by 0.06 eV per atom and volumes by 1.7% on average. Its competing phases and elements may have used any of our builds. Put on one zero, their energies agreed within 0.13 meV per atom in nine of ten, but about one magnetic run in fifty ended in another state."}}, "run_times": {"relaxation_and_ground_state": ["The learned potential PET-MAD, first guess at the structure, which DFT may not use (10 atoms): 8 s on 4 vCPUs (AMD EPYC).", "r²SCAN+rVV10 single point, 2 runs (10 atoms): 12 s (25 k-points) and 17 s (50 k-points, spin-polarised) on 4 vCPUs (Intel Xeon).", "r²SCAN+rVV10 relaxation, 2 runs (10 atoms): 5 s (162 k-points, 2 steps) and 15 s (50 k-points, 8 steps) on 16 vCPUs (Intel Xeon).", "r²SCAN+rVV10 single point with band energies, 3 runs (10 atoms, 50 k-points): from 18 s (bands at 15 k-points) to 37 s (bands at 40 k-points) on 4 vCPUs (Intel Xeon), summing to 77 s.", "r²SCAN+rVV10+SOC single point with band energies, 2 runs (10 atoms, 25 k-points): 4 s (bands at 12 k-points) and 8 s (with a search for the band edges over many further k-points) on 16 vCPUs.", "Together these used 16 vCPU-minutes."]}}